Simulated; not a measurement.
{"formula": "AsOF3", "space_group": "P1", "property": "Seebeck coefficient against doping and temperature", "of": {"carriers": "holes"}, "method": {"name": "Boltzmann equation at a constant relaxation time, on r²SCAN's bands with spin–orbit coupling and without rVV10", "program": "The DFT code and BoltzTraP2 26.3.1", "known_error": "In our only tests with gaps over 1 eV in r²SCAN, on three oxides and TiCoSb, whose gaps reach 2.2 eV, it fell short of all 14 measured coefficients, typically by a third."}, "notes": ["BoltzTraP2 interpolated the bands from 266 k-points that symmetry leaves distinct, and misses further points near the edges by about 1 meV.", "Each mass is that of one parabolic band with as many holes and the same conductivity or Seebeck coefficient.", "The values without an axis are for grains of all orientations side by side. In so low a symmetry the axes are the conductivity's principal ones, which are found anew at each doping and temperature.", "While one sign of carrier conducts, the coefficient depends on how the relaxation time changes with energy, and not on its length. The second set of values has scattering in proportion to the density of states, which in doped crystals missed measurements by more, nearly always falling short, and sometimes had the wrong sign.", "Doping only moves the Fermi level in the static crystal's bands, which is crude at 10²¹ per cm³. Phonon drag and polarons are left out, and whether the crystal can be so doped or so heated isn't calculated.", "The remaining notes are on the crystal's structure and ground state.", "The gap of a halide in r²SCAN+rVV10 is typically 25 to 35% too narrow, by our tests."], "caution": "Some of these results are doubtful; see the notes after them.", "structure": {"cell": {"a": 5.243, "b": 5.217, "c": 5.27, "alpha": 87.98, "beta": 89.53, "gamma": 118.24}, "sites": [["As", "1a", 0, 0, 0], ["As", "1a", 0.4631, 0.8789, 0.6945], ["O", "1a", 0.1859, 0.7917, 0.8968], ["O", "1a", 0.6999, 0.7674, 0.7862], ["F", "1a", -0.1579, 0.7373, 0.237], ["F", "1a", 0.2812, 0.2141, 0.1847], ["F", "1a", 0.6341, 0.2287, 0.5958], ["F", "1a", 0.3281, 0.7146, 0.4262], ["F", "1a", 0.7966, 0.168, 0.0846], ["F", "1a", 1.1552, 0.2447, 0.7416]], "relaxed_in": "r²SCAN+rVV10", "starting_structure": "a guess, made by putting other elements into another crystal's structure, and relaxing or resizing it with learned potentials"}, "values": {"net_doping_per_cm3": [1e+18, 1e+19, 1e+20, 1e+21], "seebeck_coefficient_microvolt_per_K": {"300 K": [695, 497, 302, 123], "600 K": [768, 570, 372, 177], "900 K": [799, 600, 402, 203]}, "seebeck_coefficient_with_scattering_by_density_of_states_microvolt_per_K": {"300 K": [631, 433, 241, 81], "600 K": [721, 522, 325, 136], "900 K": [764, 565, 367, 171]}, "seebeck_coefficient_by_axis_microvolt_per_K": {"best conducting": {"300 K": [696, 498, 302, 124], "600 K": [768, 569, 371, 176], "900 K": [797, 599, 400, 201]}, "second": {"300 K": [696, 498, 302, 121], "600 K": [762, 564, 366, 169], "900 K": [791, 592, 394, 194]}, "third": {"300 K": [687, 489, 294, 130], "600 K": [797, 599, 402, 217], "900 K": [840, 642, 444, 249]}}, "conductivity_over_relaxation_time_1e18_per_ohm_m_s": {"300 K": [0.0071, 0.071, 0.7, 6.2], "600 K": [0.0053, 0.053, 0.52, 4.7], "900 K": [0.0039, 0.039, 0.39, 3.5]}, "conductivity_over_relaxation_time_by_axis_1e18_per_ohm_m_s": {"best conducting": {"300 K": [0.013, 0.13, 1.3, 12], "600 K": [0.0098, 0.098, 0.97, 8.7], "900 K": [0.0072, 0.072, 0.72, 6.5]}, "second": {"300 K": [0.0068, 0.068, 0.67, 5.9], "600 K": [0.0049, 0.049, 0.48, 4.3], "900 K": [0.0035, 0.035, 0.35, 3.1]}, "third": {"300 K": [0.0014, 0.014, 0.14, 1.1], "600 K": [0.0011, 0.011, 0.11, 1.0], "900 K": [0.00098, 0.0098, 0.097, 0.94]}}, "fermi_level_below_the_valence_band_top_eV": {"300 K": [-0.15, -0.09, -0.02, 0.06], "600 K": [-0.35, -0.23, -0.11, 0.02], "900 K": [-0.58, -0.4, -0.22, -0.03]}, "conductivity_mass_in_electron_masses": {"300 K": [4.0, 4.0, 4.0, 4.6], "600 K": [5.4, 5.4, 5.4, 6.0], "900 K": [7.2, 7.2, 7.3, 8.0]}, "seebeck_mass_in_electron_masses": {"300 K": [4.8, 4.8, 4.8, 4.7], "600 K": [4.2, 4.2, 4.2, 3.9], "900 K": [3.5, 3.5, 3.5, 3.3]}, "highest_power_factor_over_relaxation_time_1e10_W_per_m_K2_s": {"300 K": 10, "600 K": 15, "900 K": 15}, "doping_at_that_power_factor_per_cm3": {"300 K": 6e+20, "600 K": 9e+20, "900 K": 1e+21}, "seebeck_coefficient_at_that_power_factor_microvolt_per_K": {"300 K": 162, "600 K": 186, "900 K": 203}, "gap_of_these_bands_eV": 4.49}, "ground_state": {"method": "r²SCAN+rVV10", "program": "dft", "energy_above_hull_meV_per_atom": 6, "magnetic_order": "none"}, "notes_on_the_results": {"notes": ["The bands have a gap of 4.49 eV, against a gap of 4.49 eV without spin–orbit coupling.", "Within 0.3 eV of their top, the valence bands have maxima at Γ (one valley).", "The highest power factor is sought among the dopings of 10¹⁷ to 10²¹ per cm³ that give the coefficient the carriers' own sign, and leave the Fermi level within 0.5 eV of the gap. At 900 K it is still rising at one of those limits.", "The remaining notes are on the crystal's structure and ground state.", "The crystal's relaxation moved far from the starting structure.", "The crystal lies 6 meV per atom above another structure of this formula, one from our own calculations in space group P-1, made of separate As₄O₄F₁₂ molecules."]}, "run_times": {"this_property": ["r²SCAN single point (10 atoms, 90 k-points): 9 s on 4 vCPUs (AMD EPYC).", "r²SCAN single point (10 atoms, 7×7×7 k-mesh): 11 s on 16 vCPUs (AMD EPYC).", "r²SCAN single point with band energies (10 atoms, 90 k-points, bands at 258 k-points): 13 s on 16 vCPUs (AMD EPYC).", "r²SCAN single point with band energies (10 atoms, 90 k-points, bands at 7 k-points): 11 s on 4 vCPUs (AMD EPYC).", "r²SCAN+SOC single point with band energies, 3 runs (10 atoms, 90 k-points): from 13 s (bands at 20 k-points) to 23 s (bands at 172 k-points) on 16 vCPUs (AMD EPYC), summing to 57 s.", "BoltzTraP2, band interpolation and Boltzmann transport (10 atoms, 16 bands, 266 irreducible k-points): 15 s on 4 vCPUs (Intel Xeon).", "BoltzTraP2, band interpolation and search for valleys (10 atoms, 16 bands, 266 irreducible k-points): 6 s on 4 vCPUs (Intel Xeon).", "Together these used 24 vCPU-minutes."]}}